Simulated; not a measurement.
{"formula": "Bi2Cu5B4O14", "space_group": "P-1", "property": "magnetic ordering temperature, exchange couplings and magnons", "method": {"name": "r²SCAN fit to collinear orders' energies, with a classical Monte Carlo", "program": "The DFT code and UppASD 6.0.2", "known_error": "Our tests had too few crystals with such spins to give its error."}, "notes": ["The couplings are from the energies of collinear orders, with the relaxed crystal held. 48 runs were made, in cells of up to 50 atoms. The k-meshes have 20 to 42 points.", "In a ferrimagnet the Curie–Weiss temperature describes only the susceptibility far above the transition, and says little about the transition itself.", "This fit gave KCuF₃ five times its measured temperature, so with spins on Cu its temperatures may be far too high.", "The Curie–Weiss temperature is much rougher than an ordering temperature, and can have the wrong sign where couplings compete.", "A coupling's neighbours are the number of such pairs that an atom of its first site has, on average.", "With the same couplings, quantum spins S would have mean-field and Curie–Weiss temperatures (S + 1)/S times as large as these classical ones.", "An element's sites are numbered as they come in the structure.", "The values leave out spin–orbit coupling.", "The remaining notes are on the crystal's structure and ground state.", "r²SCAN binds monovalent Cu in oxides too weakly against divalent Cu and the metal, by about 0.1 eV for each Cu atom in our test against measurement. So it makes Cu₂O unstable against CuO and Cu, though the real one is stable.", "r²SCAN can choose the wrong magnetic order, or give one to a crystal that really has none."], "caution": "The crystal's structure or ground state is in some doubt; see the notes after the results.", "structure": {"cell": {"a": 3.525, "b": 9.123, "c": 10.129, "alpha": 68.03, "beta": 81.93, "gamma": 83.18}, "sites": [["Bi", "2i", 0.0104, 0.3551, 0.3275], ["Cu", "1a", 0, 0, 0], ["Cu", "1e", 0.5, 0.5, 0], ["Cu", "1f", 0.5, 0, 0.5], ["Cu", "2i", 0.4494, 0.8216, 0.8475], ["B", "2i", 0.0124, 0.8663, 0.3087], ["B", "2i", 0.3672, 0.7053, 0.1683], ["O", "2i", 0.0663, 0.1273, 0.5585], ["O", "2i", 0.1023, 0.0116, 0.8086], ["O", "2i", 0.1454, 0.3431, 0.118], ["O", "2i", 0.215, 0.7298, 0.294], ["O", "2i", 0.3874, 0.8276, 0.0399], ["O", "2i", 0.4426, 0.8031, 0.6648], ["O", "2i", 0.4905, 0.5534, 0.178]], "relaxed_in": "r²SCAN", "starting_structure": "a calculated one from the Open Quantum Materials Database"}, "values": {"curie_temperature_K": 36, "mean_field_temperature_K": 74, "curie_weiss_temperature_K": 7.6, "model_keeps_the_order": true, "magnon_bandwidth_meV": 79, "spin_wave_stiffness_meV_Å2": 228, "exchange_stiffness_pJ_per_m": 0.31, "mean_spins_with_what_they_induce_μB": {"Cu1": 1.0, "Cu4": 1.0, "Cu3": 1.0, "Cu2": 1.0}, "chief_couplings": [{"pair": "Cu4–Cu2", "distance_Å": 2.75, "neighbours": 1, "spins": "parallel", "J_meV": 7.58}, {"pair": "Cu4–Cu2", "distance_Å": 4.44, "neighbours": 1, "spins": "parallel", "J_meV": 4.12}, {"pair": "Cu4–Cu2", "distance_Å": 7.26, "neighbours": 1, "spins": "parallel", "J_meV": -0.26}, {"pair": "Cu1–Cu4", "distance_Å": 2.85, "neighbours": 2, "spins": "opposed", "J_meV": -4.1}, {"pair": "Cu1–Cu4", "distance_Å": 7.39, "neighbours": 2, "spins": "opposed", "J_meV": -0.22}, {"pair": "Cu4–Cu3", "distance_Å": 3.27, "neighbours": 1, "spins": "opposed", "J_meV": -2.6}, {"pair": "Cu4–Cu3", "distance_Å": 4.72, "neighbours": 1, "spins": "opposed", "J_meV": -1.07}, {"pair": "Cu4–Cu4", "distance_Å": 3.52, "neighbours": 2, "spins": "parallel", "J_meV": 0.28}, {"pair": "Cu4–Cu4", "distance_Å": 5.7, "neighbours": 1, "spins": "parallel", "J_meV": -0.38}, {"pair": "Cu4–Cu4", "distance_Å": 6.49, "neighbours": 1, "spins": "parallel", "J_meV": -0.5}, {"pair": "Cu1–Cu2", "distance_Å": 4.69, "neighbours": 2, "spins": "opposed", "J_meV": 0.4}, {"pair": "Cu1–Cu3", "distance_Å": 5.12, "neighbours": 2, "spins": "parallel", "J_meV": 0.45}, {"pair": "Cu3–Cu2", "distance_Å": 5.4, "neighbours": 2, "spins": "opposed", "J_meV": 0.25}, {"pair": "Cu3–Cu2", "distance_Å": 6.36, "neighbours": 2, "spins": "opposed", "J_meV": -1.96}]}, "ground_state": {"method": "r²SCAN", "program": "dft", "energy_above_hull_meV_per_atom": 28, "magnetic_order": "ferrimagnetic"}, "notes_on_the_results": {"notes": ["They are fitted to E = −Σ J e·e over pairs of unit vectors, so a positive J favours parallel spins. There are 27 couplings, out to 7.4 Å, which take in those of longer bonds. Of the couplings, 13 are too small to tell from none, and taken as none. The fit has no separate term for 13 bonds within that reach. The fit misses the energies by 0.13 meV per spin, where those energies span 16 meV per spin.", "All of one atom's couplings add up to: Cu1 +8.74, Cu4 +19.1, Cu3 +11.6, Cu2 +25.5 meV. In such a sum each counts as positive where it favours this order. In the model, parallel spins lie 7.4 meV per spin above this order, with the structure held.", "In the model this order is stable against every small turn, so no spiral, canting or other order lies lower.", "The magnons are from linear spin-wave theory without anisotropy. Their stiffness is the geometric mean of three principal values that run from 130 to 700 meV Å².", "The remaining notes are on the crystal's structure and ground state.", "The crystal's relaxation began in space group P1 with 25 atoms in the primitive cell, and ended within 0.03 Å of the higher symmetry of space group P-1.", "Without a U, the gap in r²SCAN of a compound with moments on an open d shell can be several times too narrow."]}, "run_times": {"this_property": ["r²SCAN single point, 48 runs (spin-polarised): from 17 s to 44 s (both of those: 50 atoms, 24 k-points) on 16 vCPUs, summing to 19 min.", "UppASD, classical Heisenberg Monte Carlo temperature scan with the model's ground state and spin waves (5 spins and 26 couplings per cell, supercells of some thousands of spins): 20 s on 16 vCPUs (AMD EPYC).", "Together these used 5.3 vCPU-hours."]}}